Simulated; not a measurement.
{"formula": "La2InBi5", "space_group": "Cmmm", "property": "surface energy and work function", "of": {"face": "(0 1 0)", "terminations": ["La, with 2 Bi at 0.16 Å beneath it as cut", "InBi3, with La at 2.38 Å beneath it as cut"]}, "method": {"name": "r²SCAN+rVV10 on a slab", "program": "dft", "known_error": "In our r²SCAN tests, work functions were 0.2 eV too low on average and up to 0.7 (37 faces of 16 crystals), and five elements' mean surface energies within 21% of measurement; compounds' are untested."}, "notes": ["The surface stress is rough: in our test on one face of a metal, it went from 0.8 to 1.9 N/m with the mesh and the thickness.", "The cut breaks 12.6 La–Bi (3.46 to 3.47 Å), 4.2 Bi–Bi (3.46 Å), 4.2 In–Bi (3.46 Å) and 4.2 La–In (3.71 Å) bonds per nm², for the two new faces together.", "The slab's two sides differ, so its energy and stress are their means, and any pair of numbers is in the order of the terminations.", "The slab is bare and stoichiometric. A learned potential (PET-OMat) chose its cut and starting positions, from which r²SCAN+rVV10 relaxed it, with its middle held. A reconstruction may have been missed, and no other thickness was tried.", "The values leave out spin–orbit coupling."], "structure": {"cell": {"a": 9.379, "b": 10.167, "c": 5.068}, "sites": [["La", "4i", 0, 0.2339, 0], ["In", "2c", 0.5, 0, 0.5], ["Bi", "2d", 0, 0, 0.5], ["Bi", "4f", 0.25, 0.25, 0.5], ["Bi", "4g", 0.2694, 0, 0]], "relaxed_in": "r²SCAN+rVV10", "starting_structure": "a calculated one from the Alexandria database", "slab": {"atoms": 24, "thickness_A": 15.3, "surface_cell": {"a": 5.07, "b": 9.38, "gamma": 90.0}}}, "values": {"mean_surface_energy_J_per_m2": 0.66, "work_function_eV": [3.65, 4.42], "mean_tensile_surface_stress_averaged_over_directions_N_per_m": 1.3, "outer_atoms_move_out_from_slab_middle_A": [{"La": -0.45}, {"In": 0.12, "Bi": 0.03}]}, "ground_state": {"method": "r²SCAN+rVV10", "program": "dft", "energy_above_hull_meV_per_atom": 43, "magnetic_order": "none"}, "notes_on_the_results": {"notes": ["Another cut of this face gives 0.66 J/m², as the mean of its two sides."]}, "run_times": {"this_property": ["The learned potential PET-OMat, first guess at the structure, which DFT may not use (8 atoms): 11 s on 4 vCPUs (AMD EPYC).", "The learned potential PET-OMat, screening and relaxations of candidate slabs, 3 runs (at most 112 atoms): from 54 s (1 face) to 2.3 min (12 faces) on 16 vCPUs, summing to 4.2 min.", "r²SCAN+rVV10 relaxation in a fixed cell, 6 runs (cell with vacuum): from 68 s (16 atoms, 48 k-points, 9 steps) to 4.0 min (32 atoms, 24 k-points, 8 steps) on 16 vCPUs (Intel Xeon), summing to 14 min.", "r²SCAN+rVV10 single point, 10 runs: from 25 s (8 atoms, 858 k-points) to 1.9 min (32 atoms, 48 k-points, cell with vacuum) on 16 vCPUs (Intel Xeon), summing to 13 min.", "Together these used 8.3 vCPU-hours.", "These runs were for 6 cuts of its faces together."]}}